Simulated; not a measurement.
{"formula": "Ba2NiIr3O12", "space_group": "C2/m", "property": "plasma frequency and Fermi velocity", "method": {"name": "r²SCAN+U (U = 2.4 eV on Ni)", "program": "The DFT code and BoltzTraP2 26.3.1", "known_error": "In our tests on 28 metals, its plasma frequencies missed the measured ones by 13% in the median and were mostly too high, most of all in the magnets Fe and FeSn, at 1.7 and 2.6 times the measured."}, "notes": ["BoltzTraP2 interpolated the bands from 256 irreducible k-points. The sums over the Fermi surface are at 300 K, without spin–orbit coupling. The plasma frequency is Drude's, unscreened. All electrons are taken to have one mean free path λ, which isn't calculated. Correlations that make electrons heavier are left out.", "These figures depend on the U, and this method can leave a real Mott insulator metallic.", "These are the figures of the magnetic order that is given, and can change much with that order.", "The remaining notes are on the crystal's structure and ground state.", "The magnetic orders were compared without spin–orbit coupling, which is strong on Ir, and can change which is lowest.", "r²SCAN+U can choose the wrong magnetic order, or give one to a crystal that really has none."], "caution": "The crystal's structure or ground state is in some doubt; see the notes after the results.", "structure": {"cell": {"a": 11.769, "b": 7.047, "c": 6.875, "beta": 123.25}, "sites": [["Ba", "4i", 0.3581, 0, 0.6222], ["Ni", "2a", 0, 0, 0], ["Ir", "2c", 0, 0, 0.5], ["Ir", "4e", 0.25, 0.25, 0], ["O", "4i", 0.0754, 0, 0.3165], ["O", "4i", 0.3335, 0, 0.0926], ["O", "8j", 0.1213, 0.1987, 0.0729], ["O", "8j", 0.1335, 0.1982, 0.6659]], "relaxed_in": "r²SCAN+U (U = 2.4 eV on Ni)", "starting_structure": "a calculated one from the Alexandria database"}, "values": {"plasma_frequency_eV": 1.29, "rms_fermi_velocity_1e5_m_per_s": 1.37, "resistivity_times_mean_free_path_1e-16_ohm_m2": 46.4, "lowest_plasma_frequency_eV": 1.1, "highest_plasma_frequency_eV": 1.42, "resistivity_times_mean_free_path_along_best_axis_1e-16_ohm_m2": 39.9, "resistivity_times_mean_free_path_along_worst_axis_1e-16_ohm_m2": 59.0, "spin_polarisation_of_current_percent": -15}, "ground_state": {"method": "r²SCAN+U", "program": "dft", "energy_above_hull_meV_per_atom": 81, "magnetic_order": "ferrimagnetic"}, "notes_on_the_results": {"notes": ["The plasma frequency is 1.42 eV at 7° from a, 1.32 along b and 1.10 at 7° from the normal to the ab plane, with a root mean square of 1.29.", "The resistivity times λ is 39.9 × 10⁻¹⁶ Ω m² at 7° from a, 44.2 along b and 59.0 at 7° from the normal to the ab plane, with a harmonic mean of 46.4.", "The mean plasma frequency is 0.84 eV for the majority spin and 0.98 eV for the minority spin, which add in squares. In these sums the two spins have 0.27 and 0.18 states per eV and atom, with root-mean-square velocities of 1.14 and 1.66 × 10⁵ m/s. With one relaxation time, the current's spin polarisation is 15%, in favour of the minority spin.", "The remaining notes are on the crystal's structure and ground state.", "The crystal's relaxation began in space group R-3m with 18 atoms in the primitive cell, and didn't keep that symmetry.", "The crystal comes out as a metal with its U, which suits insulators: a U favours moments, and an order of charges or orbitals that would open a gap can be missed."]}, "run_times": {"this_property": ["r²SCAN+U single point with band energies, 3 runs (18 atoms, 7×7×7 k-mesh, spin-polarised): from 49 s (bands at 95 k-points) to 2.5 min (bands at 320 k-points) on 16 vCPUs (Intel Xeon), summing to 4.2 min.", "BoltzTraP2, band interpolation and Boltzmann transport, 2 runs (18 atoms, 13 bands): 4 s (95 irreducible k-points) and 4 s (256 irreducible k-points) on 4 vCPUs (Intel Xeon).", "Together these used 68 vCPU-minutes."]}}